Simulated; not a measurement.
{"formula": "Cs2MnTiTe4", "space_group": "Fddd", "property": "refractive index and optical absorption", "method": {"name": "r²SCAN+rVV10 by independent particles, moved to HSE06's gap, without excitons, local fields, phonons or spin–orbit coupling", "program": "dft", "known_error": "We have no test on magnets, and in our tests on 54 other crystals with direct gaps over 1.2 eV, it missed the refractive index measured below the gap by 3% on average."}, "notes": ["In a magnet one shift for all transitions is crude, and those within an ion's own shell, which colour many such crystals, are missing. If p, d or f levels of Te form a band edge, spin–orbit coupling mixes them, which can brighten a weak or forbidden transition, though not one that parity forbids, and can shrink the spread between polarisations.", "The onsets share the error of HSE06's gap. In our tests on 44 magnetic insulators of 3d metals, HSE06 missed the measured gap, mostly an edge of absorption, by 0.7 eV on average, and was usually too wide.", "The remaining notes are on the crystal's structure and ground state.", "Without a U, the gap in r²SCAN+rVV10 of a compound with moments on an open d shell can be several times too narrow.", "r²SCAN+rVV10 can choose the wrong magnetic order, or give one to a crystal that really has none."], "caution": "Some of these results are doubtful; see the notes after them.", "structure": {"origin_choice": 2, "cell": {"a": 6.457, "b": 14.853, "c": 26.817}, "sites": [["Cs", "16g", 0.125, 0.125, 0.3039], ["Mn", "8a", 0.125, 0.125, 0.125], ["Ti", "8b", 0.125, 0.125, 0.625], ["Te", "32h", 0.1147, 0.2748, 0.8192]], "relaxed_in": "r²SCAN+rVV10", "starting_structure": "a guess, made by putting other elements into another crystal's structure, and relaxing or resizing it with learned potentials"}, "values": {"refractive_index_at_long_wavelengths": 2.41, "electronic_permittivity": 5.8, "refractive_index_at_589_nm": 2.92, "refractive_index_at_589_nm_by_polarisation": {"along a": 3.26, "along b": 2.6, "along c": 2.88}, "birefringence_at_long_wavelengths": 0.168, "birefringence_at_589_nm": 0.662, "abbe_number": null, "onset_of_direct_absorption_at_1_per_μm_eV": 1.9, "onset_above_band_gap_eV": 0.53, "onset_of_direct_absorption_at_10_per_μm_eV": 2.24, "direct_absorption_at_589_nm_per_μm": 2.7, "efficiency_of_an_ideal_solar_cell_0.5_μm_thick_by_direct_absorption_percent": 16.7}, "ground_state": {"method": "r²SCAN+rVV10", "program": "dft", "energy_above_hull_meV_per_atom": 12, "magnetic_order": "ferromagnetic", "kind_of_order_is_decided_in_this_method": false}, "notes_on_the_results": {"notes": ["Every transition is moved up by 0.60 eV, which makes the least direct gap 1.67 eV, as in HSE06. The band gap in HSE06 is 1.36 eV, and without a phonon or the flip of a spin nothing is absorbed between the two.", "The transition across r²SCAN+rVV10's least direct gap, at Γ, is forbidden or nearly so: its Kane energy 2|p|²/m is under 0.01 eV. The first transition at that point whose mean Kane energy is 1 eV or more lies 0.55 eV higher.", "Some polarisation reaches 1 per μm at 1.88 eV, and at 2.14 eV all of them do, a spread of 0.27 eV. By axis, it is first reached at 2.14 eV along a, 1.88 eV along b and 2.08 eV along c.", "Up to 9 eV, the mean ε₂, smoothed by 0.1 eV, has peaks of 5.0 at 3.2 eV, 5.0 at 4.4 eV, 4.7 at 5.5 eV and 5.3 at 6.6 eV.", "Light of 589 nm lies above the direct gap, so the index there is the real part of a complex one, which we haven't tested and which can change fast with the wavelength. The mean index rises by 0.0157 from 656 to 486 nm, for an Abbe number of 123.2, which doesn't count, since the crystal absorbs at or near those wavelengths.", "Sunlight (AM1.5G) offers 34.3 mA/cm² above the band gap of 1.36 eV, of which a film 500 nm thick on a mirror, with no reflection at its front, absorbs 17.3 by direct transitions. With only the radiative loss of a perfect absorber with that gap, a film's efficiency would be 16.7%.", "The remaining notes are on the crystal's structure and ground state.", "The magnetic order is undecided, since the lowest states are too close to rank with confidence.", "The gap depends on the order: in r²SCAN+rVV10 and on the same k-points, another state, with opposed spins and no net moment, has a gap that is 0.15 eV wider."]}, "run_times": {"this_property": ["HSE06 single point with band energies (16 atoms, 15 k-points, bands at 5 k-points, spin-polarised): 67 s on 16 vCPUs (Intel Xeon).", "r²SCAN+rVV10 single point with independent-particle optics (16 atoms, 80 k-points, 40-point k-mesh for the optics, 241 bands, k·p interpolation between the k-points, spin-polarised): 2.4 min on 16 vCPUs (Intel Xeon).", "r²SCAN+rVV10 single point with independent-particle optics (16 atoms, 80 k-points, 1 k-point for the optics, 49 empty bands, spin-polarised): 91 s on 16 vCPUs (Intel Xeon).", "Together these used 81 vCPU-minutes."]}}